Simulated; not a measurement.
{"formula": "CaPbIn2O6", "space_group": "R3", "property": "orbital make-up of the electronic states", "method": {"name": "r²SCAN, with Löwdin's projections of the states", "program": "our DFT code", "known_error": "In our tests on 61 crystals, our DFT code and VASP agreed within 0.05 eV on a centre and 1 point on a share nine times in ten, but another choice of orbitals often changes a share by 10 to 60% of itself, and typically moves a centre by 0.1 eV, or by 0.3 for an early metal's d and 0.7 for a metal's p."}, "notes": ["Our DFT code projects the states on free atoms' orbitals, made orthogonal by Löwdin's method, and our own script averages over energy, so counts and shares are approximate.", "A shell's centre is the mean energy of the middle 80% of its filled states, over all its element's atoms, and its marks are the means around their 10% and 90% points. Its count includes its share of the bonds, so a formally empty shell has one too.", "What a shell has below the lowest energy that is counted, as in the 2s bands of N, O and F, is left out, so its count can be short.", "Energies are from the valence-band top, and states are counted down to −12 eV, or −17 for Pb 6s and In 5s. A shell may have gaps between its marks, so its centre is a mean and needn't be a level. Weight in a distant band can pull a mark far out, and the centre too.", "The shares of the highest filled and the lowest empty state are means over any states that are degenerate with them. Those within 0.3 eV can differ, since a flatter band nearby can outweigh that state.", "The rest of the states lies in shells that aren't named, such as most elements' outer s, or in no orbital, as between the atoms. Most metals' empty p shells aren't projected on, so their neighbours' counts and shares take in part of that weight.", "The empty d shell of Ca is projected on for the shares, and not for the counts.", "The d shell of Ca is wide enough to take in part of the neighbours' states, so its weight in the filled states can be too high.", "These states are calculated without spin–orbit coupling, which would split In 5p and Pb 6p.", "The remaining notes are on the crystal's structure and ground state.", "The gap of an oxide of Zn, Cd, In or tetravalent Sn in r²SCAN is often half the real one."], "values": {"filled_shells": {"Pb 6s": {"electrons_per_atom": 0.9, "centre_eV": -6.43, "lower_mark_eV": -6.5, "upper_mark_eV": -5.7}, "Pb 6p": {"electrons_per_atom": 0.9, "centre_eV": -2.8, "lower_mark_eV": -4.0, "upper_mark_eV": -1.6}, "In 5s": {"electrons_per_atom": 0.6, "centre_eV": -4.36, "lower_mark_eV": -6.2, "upper_mark_eV": -2.5}, "In 5p": {"electrons_per_atom": 0.7, "centre_eV": -2.49, "lower_mark_eV": -4.2, "upper_mark_eV": -1.1}, "O 2p": {"electrons_per_atom": 5.0, "centre_eV": -1.51, "lower_mark_eV": -4.1, "upper_mark_eV": -0.2}}, "shares_within_0.3_eV_of_the_valence_band_top_percent": {"O 2p": 95, "Ca 3d": 1, "the rest": 4}, "shares_within_0.3_eV_of_the_conduction_band_bottom_percent": {"O 2p": 28, "In 5s": 18, "Pb 6s": 17, "Pb 6p": 3, "In 5p": 2, "the rest": 32}, "shares_of_the_highest_filled_state_percent": {"O 2p": 96, "the rest": 3}, "shares_of_the_lowest_empty_state_percent": {"O 2p": 23, "In 5s": 20, "Pb 6s": 17, "Pb 6p": 3, "In 5p": 1, "the rest": 37}}, "structure": {"cell": {"a": 5.619, "c": 14.823}, "sites": [["Ca", "3a", 0, 0, 0], ["Pb", "3a", 0, 0, 0.4906], ["In", "3a", 0, 0, 0.2805], ["In", "3a", 0, 0, 0.7816], ["O", "9b", 0.0072, 0.3084, 0.8823], ["O", "9b", 0.0299, 0.7295, 0.3861]], "relaxed_in": "r²SCAN", "starting_structure": "a calculated one from the Alexandria database"}, "ground_state": {"method": "r²SCAN", "program": "our DFT code", "energy_above_hull_meV_per_atom": 25, "magnetic_order": "none"}, "run_times": {"this_property": ["Our DFT code, r²SCAN single point with density of states, 2 runs (10 atoms, 6×6×6 k-mesh, 12×12×12 k-mesh for the density of states): 19 to 33 s each on 16 vCPUs.", "Of these, the runs added for the analysis of the shells (methods run: r²SCAN) used 5.1 vCPU-minutes.", "Of these, the runs added for the analysis of the band edges (methods run: r²SCAN) used 8.8 vCPU-minutes.", "A calculation may also rest on runs that weren't added for it."]}}